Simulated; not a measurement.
{"formula": "NaAg3ZrTe4", "space_group": "P-43m", "property": "spin–orbit splittings at the band edges", "method": {"name": "r²SCAN with spin–orbit coupling", "program": "dft", "known_error": "In our tests on 11 semiconductors with no atom heavier than tellurium, r²SCAN's split-off energies were typically 5% under the measured ones (in Carrier and Wei, arXiv:cond-mat/0403409), while its gaps are usually too narrow, and its spin splittings have had only one test against measurement (Sakano et al., arXiv:1205.3005)."}, "notes": ["The bands, and so the gap, were made self-consistent with spin–orbit coupling, with no atom moved.", "Coordinates of k are in the reciprocal axes of the conventional cell.", "The remaining notes are on the crystal's structure and ground state.", "r²SCAN+rVV10 puts Cu's and Ag's filled d levels too high, so such a compound's gap is typically 0.6 to 1.1 eV too narrow, and can close."], "structure": {"cell": {"a": 6.6}, "sites": [["Na", "1a", 0, 0, 0], ["Ag", "3c", 0, 0.5, 0.5], ["Zr", "1b", 0.5, 0.5, 0.5], ["Te", "4e", 0.2597, 0.2597, 0.2597]], "relaxed_in": "r²SCAN+rVV10", "starting_structure": "a calculated one from the Open Quantum Materials Database"}, "values": {"r²SCAN_gap_without_the_coupling_eV": 1.88, "r²SCAN_gap_with_the_coupling_eV": 1.78, "valence_top_at": "near k = (0.5, 0.49, 0.49)", "conduction_bottom_at": "X", "valence_split_off_energy_eV": 0.28, "valence_spin_splitting_meV": 2, "conduction_spin_splitting_meV": 0, "conduction_spin_splitting_coefficient_α_eV_Å": 0.06}, "ground_state": {"method": "r²SCAN+rVV10", "program": "dft", "energy_above_hull_meV_per_atom": 45, "magnetic_order": "none"}, "notes_on_the_results": {"notes": ["Without the coupling, the valence edge at R is a threefold level. With it, the edge there is fourfold, counting spins, and a twofold level lies 280 meV lower, which is the split-off energy.", "Without the coupling, the conduction edge isn't a threefold level that lies clear of the other bands, so it gets no split-off energy.", "Spins at the valence edge: the band's two branches lie 1.7 meV apart. The edge lies 0.014 Å⁻¹ from R, where time reversal makes them meet, and under 1 meV higher than the band there. At R the level is fourfold, or nearly, so no one linear coefficient describes it. In the directions that were tried, a step of 0.004 Å⁻¹ parts the two levels nearest the gap as an α of up to 0.06 eV Å would, which doesn't count.", "Spins at the conduction edge: the band's two branches lie within 1 meV of each other. Near X they part by 2αk, with a linear coefficient α of 0.06 eV Å across [1 0 0] and next to nothing along it. The spins turn the opposite way to k as k goes round the point, in Dresselhaus's pattern. Their component along any one axis makes up at most 50% of their squared length, with each direction of k weighted by its splitting squared. The points that are equivalent to it, or nearly, have other axes, and over them all the share is 33%. Rashba's pattern makes up 0% of the spins' squared length, with the same weights."]}, "run_times": {"this_property": ["r²SCAN single point, 2 runs (9 atoms): 4 s (32 k-points) and 8 s (128 k-points) on 4 vCPUs.", "r²SCAN single point with band energies, 2 runs (9 atoms, 32 k-points): 7 s (bands at 19 k-points) and 12 s (bands at 13 k-points) on 4 vCPUs (AMD EPYC).", "r²SCAN+SOC single point with band energies (9 atoms, 32 k-points, with a search for the band edges over many further k-points): 20 s on 16 vCPUs (AMD EPYC).", "Together these used 7.4 vCPU-minutes."]}}